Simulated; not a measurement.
{"formula": "Mg3In", "space_group": "Pm-3m", "property": "relaxed structure and formation energy", "method": {"name": "r²SCAN", "program": "dft", "known_error": "On alloys and other crystals with few anions or none in our tests, it missed measured formation enthalpies by 0.05 eV per atom and volumes by 1.5% on average."}, "notes": ["A learned potential took the relaxation's first steps, and DFT finished it. No distortion of lower symmetry was looked for, except any that an order of spins or orbitals brings, so the crystal may be unstable against one.", "The hull is built from a list of measured and predicted phases of these elements, in the same method. Most of those were relaxed by a learned potential and then loosely by DFT, which in a few left the potential's cell as it was.", "The states at the Fermi level are averaged over about 0.1 eV.", "The formation energy is relative to hcp Mg and tetragonal In."], "caution": "Some of these results are doubtful; see the notes after them.", "structure": {"cell": {"a": 4.464}, "sites": [["Mg", "3c", 0, 0.5, 0.5], ["In", "1a", 0, 0, 0]], "relaxed_in": "r²SCAN", "before_relaxation": {"source": "a calculated one from the Materials Project", "space_group": "Pm-3m", "cell": {"a": 4.457}, "sites": [["Mg", "3c", 0, 0.5, 0.5], ["In", "1a", 0, 0, 0]]}}, "values": {"formation_energy_eV_per_atom": -0.111, "energy_above_hull_meV_per_atom": 0, "cohesive_energy_eV_per_atom": 1.99, "band_gap_eV": 0.0, "states_at_fermi_level_per_eV_per_atom": 0.37, "unenhanced_sommerfeld_coefficient_mJ_per_K2_per_mol_of_atoms": 0.88, "density_g_per_cm3": 3.51, "volume_Å3_per_atom": 22.23, "magnetic_order": "none", "dimensions_of_bonding": 3, "is_polar": false, "nearest_neighbours_Å": {"Mg–In": 3.16, "Mg–Mg": 3.16}, "neighbours": {"Mg": "8 Mg at 3.16 Å and 4 In at 3.16 Å [cuboctahedron]", "In": "12 Mg at 3.16 Å [cuboctahedron]"}, "lowest_mixture_of_other_formulas": [{"formula": "Mg5In2", "space_group": "Ibam", "share_of_atoms": 0.875, "formation_energy_eV_per_atom": -0.119, "structure_is_from": "the Materials Project"}, {"formula": "Mg", "share_of_atoms": 0.125}], "energy_above_that_mixture_meV_per_atom": -7}, "measured": ["Measured: band gap 0 eV (AuCu3 type, a metal, no gap)."], "notes_on_the_results": {"notes": ["Another structure of this formula, one from the Materials Project in space group R-3m, lies 1 meV per atom below the crystal, which counts as a tie, and has nearly the same volume.", "The relaxed crystal is itself among the listed phases, one from the Materials Project, and the Materials Project or the COD lists a sample in its space group.", "No lower state came from starting with parallel or opposed spins."]}, "run_times": {"relaxation_and_ground_state": ["The learned potential PET-MAD, first guess at the structure, which DFT may not use (4 atoms): 14 s on 4 vCPUs (Intel Xeon).", "r²SCAN single point, 8 runs: from 2 s (4 atoms, 432 k-points, light settings) to 37 s (8 atoms, 250 k-points, spin-polarised, light settings) on 4 vCPUs, summing to 82 s.", "r²SCAN relaxation, 2 runs (4 atoms, 3 steps): 7 s (500 k-points) and 28 s (2,916 k-points) on 4 vCPUs (Intel Xeon).", "r²SCAN single point with band energies (4 atoms, 500 k-points, bands at 118 k-points): 5 s on 4 vCPUs (Intel Xeon 6975P-C).", "Together these used 9.1 vCPU-minutes."]}}